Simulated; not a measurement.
{"material": "amorphous Ga₅₃In₂₅Al₁₂Zn₁₀ oxide", "family": "amorphous oxide semiconductors", "design": {"base": "Ga", "second": "Zn", "second_percent": 10, "third": "Al", "third_percent": 12, "fourth": "In", "fourth_percent": 25}, "nominal_atomic_percent": {"Al": 4.9, "Ga": 21.63, "In": 10.2, "O": 59.18, "Zn": 4.08}, "method": "One cell of this glass, which learned potentials quenched from the melt and DFT then relaxed. One cell's values scatter about the glass's. Springs kept the hot anions from pairing. So fast a quench leaves more disorder than a real glass has, and the composition may really crystallise or unmix. VASP then calculated the cells in r²SCAN+rVV10 at one k-point, without spin. A cell counts as relaxed if no force is over 0.15 eV/Å. A learned potential proposes how the ions follow a strain or a field, and directions in which it slides are pinned. That can leave one cell's modulus a fifth too high. The moduli are Voigt's averages, an upper bound. Neighbours are counted within 1.32 times the cation's usual distance to its three nearest anions, and their means are over the cations. The mean bond length averages each kind of bond's median. The formation energy is from the elements' crystals and molecules, whose runs had their own cutoff and k-meshes, with no correction. The electrons' responses are plain r²SCAN's. The spectrum is of independent electrons on a finer mesh, with the empty bands raised by HSE06's shift. Tauc's line is fitted where α is 30,000 to 200,000 per cm, and no gap is given where it ends well below the cells' lowest transitions. The index is at 633 nm, from ε∞ in a finite field, with that spectrum's dispersion.", "check_against_measurements": {"summary": "Against measurements on dense films and bulk glasses of oxides and oxynitrides, this method's mean error, and its root-mean-square error in a change, were: density 1% low and 5% (45 cases); Young's modulus 18% low and 21% (29 cases); index 1% high and 3% (34 cases); dielectric constant κ 3% low and 37% (76 cases); Tauc gap 13% low and 23% (31 cases, and 1 with no value). Over amorphous materials of all sorts, they were 1% high and 2% for 50 bond lengths, and 1% high and 13% for 53 coordination numbers. No formation energy or thermal conductivity was compared.", "properties": {"density": {"bar": "met", "least_change_taken_as_resolved": "12%"}, "Young's modulus": {"bar": "missed, with an error in a change of 21% (23% among films), against a bar of 11% and 64% for predicting no change", "least_change_taken_as_resolved": "26%"}, "refractive index": {"bar": "missed, with an error in a change of 4.1% among films, against a bar of 3.5% and 19% for predicting no change", "least_change_taken_as_resolved": "7%"}, "dielectric constant κ": {"bar": "missed, with an error in a change of 37% (45% among films), against a bar of 15% and 90% for predicting no change", "least_change_taken_as_resolved": "57%"}, "mean bond length": {"bar": "missed, with an error in a change of 2.7% among films, against a bar of 2% and 22% for predicting no change", "least_change_taken_as_resolved": "4%"}, "mean coordination number": {"bar": "missed, with an error in a change of 13% (15% among films), against a bar of 10% and 69% for predicting no change", "least_change_taken_as_resolved": "17%"}}}, "atoms_in_the_cell": {"Al": 5, "Ga": 21, "In": 10, "O": 58, "Zn": 4}, "density_g_per_cm3": 5.238, "youngs_modulus_gpa": 109.336, "mean_coordination": 4.525, "mean_bond_length_angstrom": 1.94, "formation_energy_ev_per_atom": -2.056, "bulk_modulus_gpa": 92.469, "shear_modulus_gpa": 41.958, "failures": [], "structure_from_the_learned_potential": {"cubic_cell_side_angstrom": 10.787, "positions_angstrom": {"Al": [[3.376, 6.223, 9.042], [9.957, 1.143, 3.606], [7.348, 1.152, 3.158], [10.283, 0.117, 6.629], [5.547, 4.919, 4.308]], "Ga": [[2.72, 10.029, 6.854], [3.916, 2.859, 2.437], [0.251, 2.942, 5.95], [1.72, 4.162, 0.483], [8.86, 4.881, 7.055], [3.444, 10.485, 3.723], [5.992, 4.781, 1.042], [5.598, 0.006, 5.831], [4.501, 1.211, 8.523], [1.429, 8.737, 9.998], [3.643, 7.027, 0.835], [6.203, 1.483, 0.492], [9.751, 7.093, 8.846], [5.621, 5.549, 7.037], [9.016, 9.135, 4.153], [8.794, 2.105, 8.571], [4.417, 9.565, 10.007], [7.547, 6.789, 2.949], [5.717, 9.258, 2.064], [9.231, 1.319, 0.705], [6.471, 2.714, 6.269]], "In": [[1.767, 0.72, 1.316], [1.258, 6.996, 6.681], [7.896, 8.032, 6.504], [2.325, 4.965, 3.812], [7.773, 10.171, 9.237], [1.312, 1.464, 8.935], [9.414, 8.541, 1.079], [6.788, 6.955, 9.843], [9.328, 4.646, 10.685], [1.375, 7.999, 2.823]], "O": [[2.936, 5.418, 10.556], [4.205, 3.921, 3.91], [6.86, 4.06, 5.027], [5.08, 6.354, 8.578], [6.237, 5.482, 2.79], [1.173, 6.547, 4.52], [0.585, 7.901, 8.597], [0.719, 8.244, 0.8], [7.275, 8.212, 1.807], [1.838, 3.681, 5.462], [6.189, 0.245, 2.011], [0.209, 5.025, 0.877], [9.523, 9.502, 5.847], [6.172, 8.995, 9.863], [7.386, 6.038, 7.136], [4.748, 0.723, 10.311], [1.678, 10.539, 10.24], [3.473, 1.111, 2.515], [1.813, 2.394, 10.734], [3.849, 10.211, 8.304], [5.019, 6.214, 5.375], [5.328, 6.411, 0.518], [7.288, 4.841, 10.555], [10.078, 8.167, 3.051], [2.526, 5.625, 7.638], [6.373, 1.257, 4.713], [3.706, 0.143, 5.518], [2.765, 8.354, 6.129], [9.819, 4.284, 5.544], [5.05, 3.826, 6.921], [1.808, 10.003, 3.049], [7.704, 7.854, 4.453], [7.947, 3.225, 7.39], [7.296, 1.366, 9.71], [10.695, 2.376, 7.661], [1.083, 10.643, 7.379], [3.131, 7.891, 9.795], [9.901, 6.78, 6.485], [5.85, 1.2, 7.259], [8.959, 5.642, 3.095], [8.92, 6.986, 10.577], [8.661, 2.239, 3.831], [9.015, 0.394, 7.849], [5.238, 3.103, 1.165], [8.318, 8.254, 8.487], [10.731, 1.19, 5.191], [3.055, 2.21, 8.075], [4.806, 9.215, 3.712], [8.696, 10.667, 3.276], [9.714, 5.248, 8.664], [7.738, 2.046, 1.528], [6.041, 9.108, 6.349], [2.292, 3.686, 2.191], [4.197, 8.941, 1.019], [2.928, 6.674, 2.482], [9.702, 2.526, 10.163], [9.129, 10.337, 0.104], [10.645, 1.264, 1.995]], "Zn": [[4.619, 8.089, 5.353], [8.48, 4.04, 3.965], [10.046, 6.193, 4.576], [3.093, 3.785, 6.944]]}}, "structure_relaxed_by_dft": {"cubic_cell_side_angstrom": 10.767, "positions_angstrom": {"Al": [[3.357, 6.21, 9.023], [9.951, 1.121, 3.603], [7.341, 1.155, 3.153], [10.253, 0.092, 6.612], [5.543, 4.911, 4.3]], "Ga": [[2.701, 10.015, 6.848], [3.914, 2.842, 2.439], [0.251, 2.931, 5.928], [1.725, 4.153, 0.49], [8.867, 4.886, 7.032], [3.429, 10.463, 3.725], [5.966, 4.778, 1.014], [5.587, 0.0, 5.821], [4.502, 1.215, 8.506], [1.426, 8.726, 9.973], [3.635, 7.025, 0.832], [6.191, 1.5, 0.495], [9.734, 7.079, 8.843], [5.608, 5.519, 7.036], [8.973, 9.097, 4.136], [8.794, 2.127, 8.556], [4.399, 9.552, 9.991], [7.523, 6.765, 2.913], [5.702, 9.249, 2.06], [9.216, 1.334, 0.706], [6.479, 2.697, 6.249]], "In": [[1.772, 0.714, 1.313], [1.244, 6.974, 6.66], [7.874, 8.003, 6.5], [2.342, 4.961, 3.818], [7.736, 10.173, 9.199], [1.294, 1.478, 8.925], [9.392, 8.545, 1.078], [6.776, 6.945, 9.797], [9.307, 4.655, 10.692], [1.371, 7.977, 2.823]], "O": [[2.942, 5.404, 10.542], [4.212, 3.893, 3.921], [6.867, 4.077, 5.023], [5.057, 6.345, 8.564], [6.207, 5.465, 2.774], [1.169, 6.534, 4.514], [0.589, 7.882, 8.567], [0.717, 8.235, 0.804], [7.269, 8.218, 1.801], [1.841, 3.673, 5.439], [6.189, 0.257, 2.009], [0.216, 5.026, 0.899], [9.474, 9.472, 5.835], [6.161, 8.984, 9.852], [7.369, 6.029, 7.163], [4.738, 0.724, 10.298], [1.678, 10.528, 10.215], [3.481, 1.09, 2.502], [1.831, 2.386, 10.718], [3.853, 10.189, 8.281], [4.99, 6.189, 5.372], [5.333, 6.433, 0.518], [7.268, 4.829, 10.506], [10.055, 8.128, 3.048], [2.507, 5.608, 7.62], [6.366, 1.262, 4.703], [3.692, 0.164, 5.516], [2.747, 8.338, 6.114], [9.806, 4.28, 5.5], [5.048, 3.789, 6.931], [1.78, 9.985, 3.065], [7.672, 7.799, 4.447], [7.942, 3.234, 7.368], [7.296, 1.393, 9.705], [10.678, 2.418, 7.659], [1.059, 10.616, 7.383], [3.126, 7.879, 9.772], [9.862, 6.752, 6.456], [5.877, 1.174, 7.262], [8.942, 5.614, 3.022], [8.904, 6.971, 10.576], [8.657, 2.216, 3.857], [8.999, 0.408, 7.829], [5.213, 3.1, 1.141], [8.31, 8.254, 8.479], [10.721, 1.162, 5.188], [3.037, 2.184, 8.041], [4.806, 9.199, 3.724], [8.682, 10.636, 3.249], [9.717, 5.231, 8.659], [7.728, 2.078, 1.547], [6.032, 9.079, 6.346], [2.287, 3.676, 2.205], [4.164, 8.944, 1.034], [2.928, 6.656, 2.485], [9.715, 2.539, 10.15], [9.104, 10.331, 0.091], [10.635, 1.269, 1.995]], "Zn": [[4.6, 8.062, 5.359], [8.469, 4.022, 3.919], [10.019, 6.172, 4.525], [3.089, 3.763, 6.928]]}}, "run_times": ["melt and quench on the learned potential PET-MAD-S 1.6 (with VASP's single points, to correct its pressure), 6 runs (98 atoms): 2,013 to 3,335 s each on 16 vCPUs (Intel Xeon).", "r²SCAN+rVV10 relaxation in VASP, 6 runs (98 atoms): 1,752 to 6,381 s each on 16 vCPUs (AMD EPYC, Intel Xeon).", "r²SCAN response to a field in VASP, 4 runs (98 atoms): 1,890 to 4,122 s each on 16 vCPUs (AMD EPYC, Intel Xeon).", "r²SCAN+rVV10 force constants in VASP, 4 runs (98 atoms): 1,407 to 2,267 s each on 16 vCPUs (AMD EPYC, Intel Xeon).", "r²SCAN+rVV10 elastic constants in VASP, 6 runs (98 atoms): 1,969 to 4,345 s each on 16 vCPUs (AMD EPYC, Intel Xeon).", "HSE06 levels in VASP, 4 runs (98 atoms): 198 to 1,166 s each on 16 vCPUs (AMD EPYC, Intel Xeon).", "r²SCAN optical spectrum in VASP, 4 runs (98 atoms): 1,939 to 3,809 s each on 16 vCPUs (AMD EPYC, Intel Xeon)."]}